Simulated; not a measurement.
{"formula": "ZrAu5", "space_group": "C2/m", "property": "orbital make-up of the electronic states", "method": {"name": "r²SCAN, with Löwdin's projections of the states", "program": "our DFT code", "known_error": "In our tests on 61 crystals, our DFT code and VASP agreed within 0.05 eV on a centre and 1 point on a share nine times in ten, but another choice of orbitals often changes a share by 10 to 60% of itself, and typically moves a centre by 0.1 eV, or by 0.3 for an early metal's d and 0.7 for a metal's p."}, "notes": ["Our DFT code projects the states on free atoms' orbitals, made orthogonal by Löwdin's method, and our own script averages over energy, so counts and shares are approximate.", "A shell's centre is the mean energy of the middle 80% of its filled states, over all its element's atoms, and its marks are the means around their 10% and 90% points. Its count includes its share of the bonds, so a formally empty shell has one too.", "Energies are from the Fermi level, and states are counted down to −12 eV, or −17 for Zr 4d. A shell may have gaps between its marks, so its centre is a mean and needn't be a level. Weight in a distant band can pull a mark far out, and the centre too.", "Densities of states are of both spins, and are converged to about 5%, except beside narrow peaks and in dips. Those at the Fermi level are averaged over about 0.1 eV, so beside a steep edge they take in its tail.", "The rest of the states lies in shells that aren't named, such as most elements' outer s, or in no orbital, as between the atoms. Most metals' empty p shells aren't projected on, so their neighbours' counts and shares take in part of that weight.", "These states are calculated without spin–orbit coupling, which would split Au 5d."], "caution": "The crystal's structure or ground state is in some doubt; see the notes after the results.", "structure": {"cell": {"a": 9.258, "b": 3.954, "c": 6.249, "beta": 106.85}, "sites": [["Zr", "2a", 0, 0, 0], ["Au", "2c", 0, 0, 0.5], ["Au", "4i", 0.3294, 0, 0.1644], ["Au", "4i", 0.3428, 0, 0.6717]], "relaxed_in": "r²SCAN", "starting_structure": "a calculated one from the Alexandria database"}, "values": {"filled_shells": {"Zr 4d": {"electrons_per_atom": 3.1, "centre_eV": -3.11, "lower_mark_eV": -6.6, "upper_mark_eV": -0.3}, "Au 5d": {"electrons_per_atom": 9.7, "centre_eV": -4.65, "lower_mark_eV": -6.4, "upper_mark_eV": -2.8}}, "states_at_the_fermi_level_per_eV_per_atom": 0.43, "mean_states_per_eV_per_atom_in_ranges_from_the_fermi_level": {"−1.5 to 0 eV": 0.41, "−0.3 to 0 eV": 0.45, "0 to 0.3 eV": 0.4, "0 to 1.5 eV": 0.45}, "shares_at_the_fermi_level_percent": {"Zr 4d": 45, "Au 5d": 20, "the rest": 35}, "states_at_the_fermi_level_per_eV_per_atom_of_its_element": {"Zr 4d": 1.17, "Au 5d": 0.1}}, "ground_state": {"method": "r²SCAN", "program": "our DFT code", "energy_above_hull_meV_per_atom": 71, "magnetic_order": "none"}, "notes_on_the_results": {"notes": ["Within 1.5 eV of the Fermi level the density of states, per eV and atom and averaged over about 0.1 eV, is highest (0.57) at +1.15 eV. Within 1.5 eV of the Fermi level it is lowest (0.27) at the lower end of that range.", "The remaining notes are on the crystal's structure and ground state.", "Another structure of this formula, one from Alexandria in space group P-62m, lies 17 meV per atom below the crystal."]}, "run_times": {"this_property": ["Our DFT code, r²SCAN single point with density of states (6 atoms, 600 k-points, 3,564-point k-mesh for the density of states): 67 s on 16 vCPUs (Intel Xeon)."]}}